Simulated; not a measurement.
{"material": "amorphous Y₀.₇P₀.₃O₁.₁N₀.₄₇ on Si", "family": "amorphous insulators on silicon, germanium and other cubic channels", "design": {"channel": "Si", "host": "Y", "guest": "P", "share": 0.3, "nitrogen": 0.3}, "what": "band alignment of amorphous Y₀.₇P₀.₃O₁.₁N₀.₄₇ and Si(001), as the mean of 10 stacks", "method": "A stack is periodic, with two abrupt interfaces on Si(001), and has no native oxide, interlayer, hydrogen or fixed charge. The insulator has just enough extra anions to take the electrons of the faces' cut bonds. The insulator was melted and quenched between the faces by the learned potential PET-MAD, with every mass set to 25 u, under restraints that keep the channel whole, its back bonds free of anions, the anions apart and the film unpolarised. Then r²SCAN relaxed it for up to about eight steps at one k-point, with the channel's inner planes held, and lined up the two sides by the potentials at their atoms. The insulator's edges are medians over 6 cells of the glass alone, which PET-MAD quenched and r²SCAN relaxed. They are from PBE0 with 1/ε∞ of exact exchange, in one snapshot of PET-MAD's zero-point and 300 K vibrations. The channel's edges are HSE06's at r²SCAN's lattice, with the valence edge raised as spin–orbit coupling raises r²SCAN's. The code is our DFT code, but for the channel's lattice and spin–orbit shift and the glass's ε∞, which are VASP's. The optical permittivity is from r²SCAN in VASP.", "check_against_measurements": {"summary": "This method failed its check, against internal photoemission from one group on 12 channels and photoemission from seven groups on silicon. Between channels, a change in the insulator's conduction edge over the channel's valence edge was 0.68 eV off (root mean square), where 0.5 was allowed and predicting no change gives 0.70. A change of insulator was 0.69 eV off for electrons, against 0.64, and 0.87 for holes, against 0.92. Without silica, both were about twice as far off as predicting no change. Against internal photoemission, the conduction edges of insulators other than silica lay 0.5 eV too low on silicon, on average, and 0.5 eV too high on germanium. Barriers for holes were 0.7 eV too high on average, and Al₂O₃'s and HfO₂'s on silicon 0.9 to 2.3 eV too high. Nine of the alloy channels weren't compared, SiGe among them. The channel's gap, which the barrier for electrons subtracts, is unchecked, as are the density, the permittivity and the bonds.", "properties": {}}, "caveats": ["The potential feels no long-range field, and it sets where the ions near the interface end up, and so the interface's dipole. Melting eight pairs again in r²SCAN moved their mean barriers by up to 0.7 eV, and the standard errors leave that out.", "A stack has a gap if r²SCAN gives it over 0.3 eV at its one k-point. The others are averaged in, and the mean is unsound if they are the majority.", "By our own rule, a cell is partly crystallised if its cations' strongest Bragg peak is over half a perfect crystal's. Glassy ones have 0.15 to 0.4 of it, and some lie between.", "The hybrid's gaps of these glasses can miss those of real films by about 2 eV either way. Silica's is 9.9 eV against a measured 8.9 (Afanas'ev and Stesmans, 2000)."], "against_photoemission": "This very pair wasn't compared. In the check's Y₂O₃ on Si, the insulator's conduction edge over the channel's valence edge is 0.13 eV below the median of 2 series of measurements (whose values span 0.4 eV), and the barrier for holes is 0.14 eV below the median of 2 series of measurements (whose values span 0.8 eV). Nitrogen moves the valence edge, and this design may miss by another amount.", "percent_of_stacks_with_a_gap": 30.0, "channel_gap_ev": 1.117, "values": {"electron_barrier_ev": null, "hole_barrier_ev": null, "insulator_gap_ev": 5.288, "density_g_cm3": 4.379, "optical_permittivity": 3.77}, "standard_errors_of_sampling": {"electron_barrier_ev": 0.124, "hole_barrier_ev": 0.14, "insulator_gap_ev": 0.076, "density_g_cm3": 0.029, "optical_permittivity": 0.022}, "standard_deviation_between_stacks_ev": 0.348, "with_the_glass_edges_from": {"r2scan": {"electron_barrier_ev": null, "hole_barrier_ev": null}, "hse06": {"electron_barrier_ev": null, "hole_barrier_ev": null}, "dielectric_dependent_pbe0_at_rest": {"electron_barrier_ev": null, "hole_barrier_ev": null}}, "partly_crystallised_but_counted_with_the_rest": {"stacks": "0 of 10", "cells_of_the_glass": "0 of 6"}, "definitions": "The barrier for holes is the channel's valence edge less the insulator's, and that for electrons is the insulator's conduction edge less the channel's. By our own rule, the glass's valence edge passes over one filled level for every 20 anions, which in oxides usually puts it 0.2 to 0.7 eV under the highest, and with nitrogen can put it further. Its conduction edge passes over up to as many empty levels that are spread over fewer than ten atoms.", "notes_on_the_results": {"why_null": "Most of this design's stacks have no gap, so charge can cross their interfaces and pin the line-up. The mean barriers are left null, as are those of each stack with no gap."}, "run_times": ["r²SCAN and HSE06 on the channel's crystal in our DFT code (8 atoms): 26 s on 16 vCPUs (Intel Xeon).", "melt, quench and vibrations of the glass with PET-MAD, 6 runs (103 atoms): 1,286 to 2,387 s each on 4 vCPUs (AMD EPYC, Intel Xeon).", "r²SCAN relaxation of the glass in our DFT code, 6 runs (103 atoms): 112 to 342 s each on 16 vCPUs (AMD EPYC, Intel Xeon).", "levels of the glass in our DFT code, once with HSE06 and twice with dielectric-dependent PBE0, 6 runs (103 atoms): 266 to 451 s each on 16 vCPUs (AMD EPYC, Intel Xeon).", "melt and quench of the insulator on the channel with PET-MAD, 10 runs (220 atoms): 502 to 1,107 s each on 16 vCPUs (AMD EPYC, Intel Xeon).", "r²SCAN relaxation of the stack in our DFT code, 10 runs (220 atoms): 99 to 355 s each on 16 vCPUs (AMD EPYC, Intel Xeon)."]}